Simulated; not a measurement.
{"formula": "BaZr2F11", "space_group": "Ibam", "property": "surface energy and work function", "of": {"face": "(0 1 0)", "termination": "half a plane of BaF, with 2 F at 0.88 Å beneath it as cut"}, "method": {"name": "r²SCAN on a slab", "program": "dft", "known_error": "In our r²SCAN tests on four faces of Fe and Ni, work functions were 0.25 to 1.0 eV too low, and Fe's mean surface energy matched measurement; other magnets' are untested."}, "notes": ["The slab was started in the crystal's magnetic order, and no other was tried at the face.", "The surface stress is rough: in our test on one face of a metal, it went from 0.8 to 1.9 N/m with the mesh and the thickness.", "The cut leaves half of one plane on each side, and a face that ends in a whole plane can have very different values.", "The cut breaks 8.4 Ba–F (2.66 to 2.67 Å) and 2.1 Zr–F (2.12 Å) bonds per nm², for the two new faces together.", "The slab is bare and stoichiometric. A learned potential (PET-OMat) chose its cut and starting positions, from which r²SCAN relaxed it, with its middle held. A reconstruction may have been missed, and no other thickness was tried.", "The remaining notes are on the crystal's structure and ground state.", "r²SCAN can give a metal moments that are too large, or that the real one lacks, and can choose the wrong order."], "caution": "Some of these results are doubtful; see the notes after them.", "structure": {"cell": {"a": 7.89, "b": 10.523, "c": 12.088}, "sites": [["Ba", "4a", 0, 0, 0.25], ["Zr", "8j", 0.1293, 0.3235, 0], ["F", "4d", 0.5, 0, 0], ["F", "8j", 0.132, 0.7188, 0], ["F", "16k", 0.1027, 0.1921, 0.1221], ["F", "16k", 0.2465, 0.0832, 0.381]], "relaxed_in": "r²SCAN", "starting_structure": "a calculated one from the Alexandria database", "slab": {"atoms": 56, "thickness_A": 10.5, "surface_cell": {"a": 7.89, "b": 12.09, "gamma": 90.0}}}, "values": {"surface_energy_J_per_m2": null, "work_function_eV": 8.14, "tensile_surface_stress_averaged_over_directions_N_per_m": 0.1, "outer_atoms_move_out_from_slab_middle_A": {"F": -0.17, "Ba": -0.41}}, "ground_state": {"method": "r²SCAN", "program": "dft", "energy_above_hull_meV_per_atom": 106, "magnetic_order": "ferromagnetic", "kind_of_order_is_decided_in_this_method": false}, "notes_on_the_results": {"notes": ["Relaxed in a learned potential, the crystal would itself distort in this face's cell. That may have lowered the surface energy by up to 0.04 J/m², so it isn't given as a value. The slab's free planes may have distorted too, so its other values are less sure.", "Relaxing moves F atoms by up to 1.5 Å, so the values are of a face that has rearranged, and may no longer end as it was cut.", "The atoms of so soft a crystal can stay where the learned potential left them, with forces under the limit, so the outer atoms' moves are unsure.", "Another cut of this face gives 0.34 J/m².", "The remaining notes are on the crystal's structure and ground state.", "The magnetic order is undecided, since a rougher run with opposed spins, which are slight within the atomic spheres, ended near or below parallel spins and wasn't followed up.", "The ground state's Fermi level lies about 0.1 eV below a gap of about 6.8 eV, with 2 holes between them for every 28 atoms. The crystal's carriers and moments are those of holes in its anions' p bands. A functional without exact exchange spreads such holes too far, and so can a hybrid on the same symmetric structure. A real crystal would probably trap them, on single anions or in bonds between two, and not be a magnetic metal."]}, "run_times": {"this_property": ["The learned potential PET-OMat, first guess at the structure, which DFT may not use (28 atoms): 10 s on 4 vCPUs (Intel Xeon).", "The learned potential PET-OMat, screening and relaxations of candidate slabs, 3 runs: from 4.4 min (at most 96 atoms, 1 face) to 9.4 min (at most 96 atoms, 11 faces) on 16 vCPUs (AMD EPYC), summing to 20 min.", "r²SCAN relaxation in a fixed cell, 2 runs (56 atoms, 15 k-points, spin-polarised, cell with vacuum): 3.0 min (9 steps) and 7.0 min (11 steps) on 16 vCPUs (Intel Xeon).", "r²SCAN single point, 3 runs (spin-polarised): from 2.4 min to 9.3 min (both of those: 56 atoms, 35 k-points, cell with vacuum) on 16 vCPUs (Intel Xeon), summing to 17 min.", "r²SCAN single point with band energies (56 atoms, 35 k-points, bands at 14 k-points, spin-polarised, cell with vacuum): 1.8 min on 16 vCPUs (Intel Xeon).", "Together these used 13 vCPU-hours.", "These runs were for 2 cuts of its faces together."]}}